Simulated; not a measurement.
{"formula": "USiSe", "space_group": "I4/mmm", "property": "plasma frequency and Fermi velocity", "method": {"name": "r²SCAN", "program": "The DFT code and BoltzTraP2 26.3.1", "known_error": "In our tests on 28 metals, its plasma frequencies missed the measured ones by 13% in the median and were mostly too high, most of all in the magnets Fe and FeSn, at 1.7 and 2.6 times the measured."}, "notes": ["BoltzTraP2 interpolated the bands from 975 irreducible k-points. The sums over the Fermi surface are at 300 K, without spin–orbit coupling. The plasma frequency is Drude's, unscreened. All electrons are taken to have one mean free path λ, which isn't calculated. Correlations that make electrons heavier are left out.", "In reality an actinide's 5f bands are much changed by spin–orbit coupling and by correlation, which are left out, so these figures are only a rough guide wherever those bands reach the Fermi level.", "These are the figures of the magnetic order that is given, and can change much with that order.", "The remaining notes are on the crystal's structure and ground state.", "A partly filled 5f shell has several states in r²SCAN, and a calculation can end in one that is up to 0.1 eV per atom above the lowest, with another gap and another ranking of the magnetic orders. In our tests, r²SCAN's volumes for metals with moments on uranium ran from 4% too small to 7% too large.", "DFT can miss strong correlation in the 5f bands of uranium, so the real states at the Fermi level may be quite different.", "r²SCAN can give a metal moments that are too large, or that the real one lacks, and can choose the wrong order."], "caution": "The crystal's structure or ground state is in some doubt; see the notes after the results.", "values": {"plasma_frequency_eV": 3.21, "rms_fermi_velocity_1e5_m_per_s": 3.64, "resistivity_times_mean_free_path_1e-16_ohm_m2": 27.8, "lowest_plasma_frequency_eV": 0.89, "highest_plasma_frequency_eV": 3.88, "resistivity_times_mean_free_path_along_best_axis_1e-16_ohm_m2": 19.5, "resistivity_times_mean_free_path_along_worst_axis_1e-16_ohm_m2": 190, "spin_polarisation_of_current_percent": -82}, "structure": {"cell": {"a": 3.868, "c": 17.434}, "sites": [["U", "4e", 0, 0, 0.1293], ["Si", "4c", 0, 0.5, 0], ["Se", "4e", 0, 0, 0.312]], "relaxed_in": "r²SCAN", "starting_structure": "a calculated one from the Materials Project"}, "ground_state": {"method": "r²SCAN", "program": "dft", "energy_above_hull_meV_per_atom": 83, "magnetic_order": "ferromagnetic", "kind_of_order_is_decided_in_this_method": false}, "notes_on_the_results": {"notes": ["The plasma frequency is 3.88 eV in the ab plane and 0.89 along c, with a root mean square of 3.21.", "The resistivity times λ is 19.5 × 10⁻¹⁶ Ω m² in the ab plane and 190 along c, with a harmonic mean of 27.8.", "The mean plasma frequency is 0.96 eV for the majority spin and 3.07 eV for the minority spin, which add in squares. In these sums the two spins have 0.54 and 0.11 states per eV and atom, with root-mean-square velocities of 1.20 and 8.46 × 10⁵ m/s. With one relaxation time, the current's spin polarisation is 82%, in favour of the minority spin.", "The remaining notes are on the crystal's structure and ground state.", "The ground state's moments on uranium are the spins alone, without the orbital moments that spin–orbit coupling brings. The real moments on uranium, and their order, may be quite different, and in many such metals they vanish.", "The magnetic order is undecided, since the lowest states are too close to rank with confidence."]}, "run_times": {"this_property": ["r²SCAN single point with band energies, 7 runs (6 atoms, 784 k-points, spin-polarised): from 28 s (bands at 320 k-points) to 54 s (bands at 975 k-points) on 16 vCPUs (AMD EPYC), summing to 4.3 min.", "BoltzTraP2, band interpolation and Boltzmann transport, 4 runs (6 atoms, 12 bands): from 16 s (65 irreducible k-points) to 29 s (975 irreducible k-points) on 4 vCPUs (Intel Xeon), summing to 87 s.", "Together these used 75 vCPU-minutes."]}}